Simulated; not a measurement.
{"formula": "Rb2AgCuF6", "space_group": "Fm-3m", "property": "effective masses", "method": {"name": "r²SCAN without spin–orbit coupling or phonons, as the bare bands' conductivity masses, averaged over each edge's carriers at 300 K", "program": "The DFT code and BoltzTraP2 26.3.1", "known_error": "We have no test on magnets, whose masses depend strongly on the functional."}, "notes": ["The distance to the next band is the least at one k-point, among the states within 0.1 eV of the edge.", "The masses are averaged over magnetic domains.", "The moments are held in their order, which a real crystal may have lost at 300 K. Another order, even of nearly the same energy, can halve or double a heavy mass.", "The remaining notes are on the crystal's structure and ground state.", "A non-collinear magnetic order, of which none was calculated, may be lower.", "r²SCAN can choose the wrong magnetic order, or give one to a crystal that really has none."], "caution": "Some of these results are doubtful; see the notes after them.", "values": {"electron_mass_mₑ": 1.2, "electron_density_of_states_mass_mₑ": 4.9, "effective_density_of_conduction_states_at_300_K_per_cm3": 2.7e+20, "distance_to_the_next_conduction_band_of_its_spin_eV": 0.01, "hole_mass_mₑ": 1.3, "hole_density_of_states_mass_mₑ": 2.7, "effective_density_of_valence_states_at_300_K_per_cm3": 1.1e+20, "distance_to_the_next_valence_band_of_its_spin_eV": 0.35}, "structure": {"cell": {"a": 8.465}, "sites": [["Rb", "8c", 0.25, 0.25, 0.25], ["Ag", "4a", 0, 0, 0], ["Cu", "4b", 0.5, 0.5, 0.5], ["F", "24e", 0.2719, 0, 0]], "relaxed_in": "r²SCAN", "starting_structure": "a calculated one from the Open Quantum Materials Database"}, "ground_state": {"method": "r²SCAN", "program": "dft", "energy_above_hull_meV_per_atom": 0, "magnetic_order": "antiferromagnetic"}, "notes_on_the_results": {"notes": ["The gap of these bands, 0.45 eV, is well under HSE06's, 1.36, but HSE06 can overstate the gaps of such compounds, so either may be the nearer.", "The real crystal may be a metal, without these band edges.", "The magnetic cell is twice as large as the crystal's primitive cell. That folds the bands, so the next band can be the same one, brought from another wavevector.", "The remaining notes are on the crystal's structure and ground state.", "In its magnetic order, a distortion strains the crystal by up to 0.8% and shifts atoms by up to 0.02 Å, which is averaged out in the structure that is given.", "Without a U, the gap in r²SCAN of a compound with moments on an open d shell can be several times too narrow."]}, "run_times": {"this_property": ["r²SCAN single point with band energies, 7 runs (20 atoms, 256 k-points, spin-polarised): from 17 s (bands at 30 k-points) to 83 s (bands at 320 k-points) on 16 vCPUs (Intel Xeon), summing to 5.9 min.", "BoltzTraP2, band interpolation and Boltzmann transport (20 atoms, 10 bands, 496 irreducible k-points): 18 s on 4 vCPUs (AMD EPYC).", "Together these used 96 vCPU-minutes."]}}